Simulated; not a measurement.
{"conductor": "W (bcc)", "boundary": "Σ17 (530)[001] symmetric tilt boundary", "disorientation_deg": 28.1, "guest": "Si", "series": ["The resistance that guests add to the Σ17 (530)[001] symmetric tilt boundary of W (bcc)", "The resistance that Si adds to conductors' grain boundaries"], "method": "Landauer transmission at zero bias between two semi-infinite perfect crystals, from plane-wave PAW DFT in our DFT code, in r²SCAN, PBEsol, LAK (the meta-GGA of Lebeda, Aschebrock and Kümmel) and PBEsol+SOC (with spin–orbit coupling), all on one structure. The junction's potential comes from a slab of 93 atoms, with about 15 Å or more of each crystal, k-points that span 38 Å or more, a Gaussian smearing of 0.1 eV and no search for lower electronic states. Each crystal's potential comes from a bulk run of its own. The plane waves fade out smoothly around 330 eV in r²SCAN, 330 eV in PBEsol, 570 eV in LAK and 330 eV in PBEsol+SOC. The conductance per area, G, is averaged over the electrons' energies at 300 K, with the atoms at rest, and is summed over 1,383 inequivalent k-points in r²SCAN, which the program refined. With G₁ and G₂ the perfect crystals' ballistic conductances, the specific resistance is 1/G − (1/G₁ + 1/G₂)/2, a formula that takes the arriving electrons' directions to be randomised. 1 fΩ m² is 10⁻¹⁵ Ω m². Those sizes and methods are of the cell with 3.42 guests per nm². The clean boundary has the same cutoffs, in its own repeat.", "structure_found_by": "The clean boundary is flat, ordered and at 0 K. 1,990 trials on interatomic potentials, ranked by the learned potential PET-MAD, proposed its forms. r²SCAN relaxed the best in a periodic bicrystal, whose boundaries are about 13 Å apart, and this is the lowest that ended soundly, or the simplest that ties with it. It was then set between two perfect crystals at r²SCAN's lattice, which were held at the offset of that bicrystal's grains, and r²SCAN relaxed the 20 Å between them again, in a slab with about 7 Å or more of each. At 1.14 guests per nm², a learned potential proposed the guest's sites, r²SCAN relaxed 6 of them, and the lowest sound one was taken. Each denser cell starts from that site in a smaller repeat, with no new search, so it needn't be the lowest form at its coverage, and whether it would form wasn't calculated. Every cell was relaxed as a bicrystal with guests at one of its two boundaries, whose grains could part and slide, and then between perfect crystals as the clean one was. The guests are an ordered array, and not a random one. The dilute guest had no moment over 0.1 μB, so no cell has spin.", "tests": "On 15 ordered grain boundaries in 11 conductors, 25 Å of each crystal in the slab changed the resistance by at most 0.5%. Relaxing a region about 10 Å thicker around each of those boundaries changed its resistance by at most 2%. As a second code, SIESTA with TBtrans repeated 200 of our smaller ordered boundaries in PBEsol, on the same structures and by the same formula. Of those, 95 had a guest, and 183 were drawn at random. It gave no result on 2 more. Our DFT code's whole resistance differed from SIESTA's by a median 1.3%, and by at most 20%. In seven null tests, in which the guest was the host's own atom in a shaken supercell, the resistance came within 1.5% of the clean boundary's, and our margin for a real change is twice that. Without the refined run, what the guests add in the main method moved by a median 0.2% of the clean boundary's resistance, and by at most 3%, in 51 cells of 19 cases. A null test at copper's coherent twin was then 3.6% off, so without that run the margin is 7% at a boundary that reflects under a tenth.", "lab_check": "We found no usable measurement of what a known amount of an impurity adds to a boundary's resistance. On elemental metals' clean boundaries this method missed its lab check, as in earlier studies, since real polycrystals resisted up to several times as much.", "the_dilute_site": {"about": "In r²SCAN, PBEsol and RPBE, on r²SCAN's structures, scaled to each method's lattice, at a fixed length and at 0 K. A negative energy favours the boundary over the guest's lowest site in the bulk. In 20 tests, twice the area moved such an energy by about 0.04 eV on average (3 to 6% of the mean size), and by 0.2 eV at most. The lab check above isn't of these energies.", "sort": "an added atom", "distance_from_the_boundary's_plane_A": 0.52, "segregation_energy_eV": {"r²SCAN": -1.32, "PBEsol": -1.03, "RPBE": -1.17}}, "by_coverage": [{"guests_per_nm2": 1.14, "guests'_spacing_along_their_rows_and_between_those_A": [9.5, 9.2], "doubts": ["Some of these results are doubtful; see the notes after them."], "results": {"r²SCAN": {"specific_resistance_fOhm_m2": 1.44, "conductance_per_fOhm_m2": 0.3804, "perfect_crystal's_ballistic_conductance_per_fOhm_m2": 0.839, "percent_of_channels_reflected": 54.7, "program's_estimate_of_the_k_sum's_error_in_the_conductance_percent": 0.7}, "PBEsol": {"specific_resistance_fOhm_m2": 1.32, "conductance_per_fOhm_m2": 0.4158, "perfect_crystal's_ballistic_conductance_per_fOhm_m2": 0.923, "percent_of_channels_reflected": 55.0, "program's_estimate_of_the_k_sum's_error_in_the_conductance_percent": 0.8}, "LAK": {"specific_resistance_fOhm_m2": 1.65, "conductance_per_fOhm_m2": 0.3325, "perfect_crystal's_ballistic_conductance_per_fOhm_m2": 0.735, "percent_of_channels_reflected": 54.8, "program's_estimate_of_the_k_sum's_error_in_the_conductance_percent": 0.7}, "PBEsol+SOC": {"specific_resistance_fOhm_m2": 1.59, "conductance_per_fOhm_m2": 0.3479, "perfect_crystal's_ballistic_conductance_per_fOhm_m2": 0.781, "percent_of_channels_reflected": 55.5, "program's_estimate_of_the_k_sum's_error_in_the_conductance_percent": 0.6}}, "clean_boundary's_specific_resistance_fOhm_m2": {"r²SCAN": 1.55, "PBEsol": 1.4, "LAK": 1.77, "PBEsol+SOC": 1.62}, "added_resistance_fOhm_m2": {"r²SCAN": -0.11, "PBEsol": -0.07, "LAK": -0.12, "PBEsol+SOC": -0.03}, "added_as_percent_of_the_clean": {"r²SCAN": -7, "PBEsol": -5, "LAK": -7, "PBEsol+SOC": -2}, "agreement": "The change is within our margin of 3% in some of the methods.", "in_r²SCAN": {"guest's_neighbours_within_1.25_times_its_shortest_bonds_A": {"W": [2.35, 2.35, 2.51, 2.52, 2.56, 2.57, 2.65, 2.65]}, "widening_over_the_clean_boundary_A": 0.15, "grains'_slide_from_the_start_A": 0.25, "largest_change_in_a_distance_under_3.5_A_from_the_start_A": 0.41, "guest's_Bader_charge_e": -0.54}, "notes_on_the_results": {"doubts": ["In r²SCAN and PBEsol and LAK and PBEsol+SOC this cell or the clean one lacks the second, refined self-consistent run, so their difference is less sure.", "In the transmission's longer slab r²SCAN leaves a force of 0.13 eV/Å on a relaxed atom."]}}, {"guests_per_nm2": 3.42, "guests'_spacing_along_their_rows_and_between_those_A": [3.2, 9.2], "doubts": ["Some of these results are doubtful; see the notes after them."], "results": {"r²SCAN": {"specific_resistance_fOhm_m2": 1.51, "conductance_per_fOhm_m2": 0.3699, "perfect_crystal's_ballistic_conductance_per_fOhm_m2": 0.84, "percent_of_channels_reflected": 56.0, "program's_estimate_of_the_k_sum's_error_in_the_conductance_percent": 0.7}, "PBEsol": {"specific_resistance_fOhm_m2": 1.4, "conductance_per_fOhm_m2": 0.4029, "perfect_crystal's_ballistic_conductance_per_fOhm_m2": 0.922, "percent_of_channels_reflected": 56.3, "program's_estimate_of_the_k_sum's_error_in_the_conductance_percent": 0.6}, "LAK": {"specific_resistance_fOhm_m2": 1.64, "conductance_per_fOhm_m2": 0.3325, "perfect_crystal's_ballistic_conductance_per_fOhm_m2": 0.733, "percent_of_channels_reflected": 54.7, "program's_estimate_of_the_k_sum's_error_in_the_conductance_percent": 0.7}, "PBEsol+SOC": {"specific_resistance_fOhm_m2": 1.7, "conductance_per_fOhm_m2": 0.3357, "perfect_crystal's_ballistic_conductance_per_fOhm_m2": 0.782, "percent_of_channels_reflected": 57.1, "program's_estimate_of_the_k_sum's_error_in_the_conductance_percent": 0.8}}, "clean_boundary's_specific_resistance_fOhm_m2": {"r²SCAN": 1.55, "PBEsol": 1.4, "LAK": 1.77, "PBEsol+SOC": 1.62}, "added_resistance_fOhm_m2": {"r²SCAN": -0.03, "PBEsol": 0.0, "LAK": -0.13, "PBEsol+SOC": 0.08}, "added_as_percent_of_the_clean": {"r²SCAN": -2, "PBEsol": 0, "LAK": -7, "PBEsol+SOC": 5}, "agreement": "The methods disagree on the sign.", "in_r²SCAN": {"guest's_neighbours_within_1.25_times_its_shortest_bonds_A": {"W": [2.44, 2.44, 2.51, 2.52, 2.55, 2.55, 2.68, 2.72]}, "widening_over_the_clean_boundary_A": 0.31, "grains'_slide_from_the_start_A": 0.71, "largest_change_in_a_distance_under_3.5_A_from_the_start_A": 0.64, "guest's_Bader_charge_e": -0.47}, "notes_on_the_results": {"doubts": ["From its start at the searched site the grains slid by 0.7 Å, and neighbours' distances changed by up to 0.6 Å. So the boundary has changed its form, and the added resistance includes that.", "The methods differ by more than twofold on what the guest adds, so its size is unsettled.", "In r²SCAN and PBEsol and LAK and PBEsol+SOC this cell or the clean one lacks the second, refined self-consistent run, so their difference is less sure.", "In the transmission's longer slab r²SCAN leaves a force of 0.13 eV/Å on a relaxed atom."]}}], "the_boundary": {"about": "In r²SCAN, for the clean boundary in the periodic bicrystal. A bond joins atoms within 3.83 Å. An atom is disturbed if its neighbours lie, as a root mean square, over a tenth of the shortest bond from their places in either grain.", "lattice_constants_A": [3.169, 3.169, 3.169], "energy_J_m2": 2.791, "excess_volume_A3_per_A2": 0.29, "repeat's_area_A2": 29.3, "the_boundary's_plane_is": "a glide plane", "disturbed_atoms_per_nm2": 34.2, "net_bonds_missing_per_nm2": 6.8, "shortest_distances_A": {"bicrystal": {"W–W": 2.49}, "bulk": {"W–W": 2.74}}}, "structure_at_3.42_guests_per_nm2": {"guest's_place_among_the_atoms_between_counted_from_0": 18, "repeat_in_the_plane_A": [[3.169, 0.0, 0.0], [-1.5845, 9.2391, 0.0]], "lower_crystal": {"fills_the_heights_below_A": 3.401, "vectors_A": [[3.169, 0.0, 0.0], [1.5845, 9.2391, 0.0], [1.5845, 2.1739, 0.5435]], "atoms_A": [["W", -1.209, 7.934, 6.933]]}, "atoms_between_A": [["W", 0.373, 4.127, 3.668], ["W", 1.958, 6.298, 4.212], ["W", 0.375, 8.477, 4.757], ["W", 0.374, 1.414, 5.306], ["W", 1.958, 3.573, 5.856], ["W", 0.373, 5.745, 6.382], ["W", -1.212, 7.936, 6.917], ["W", 1.96, 0.865, 7.495], ["W", 0.37, 3.026, 8.051], ["W", 1.953, 5.188, 8.542], ["W", 0.368, 7.372, 9.048], ["W", 0.386, 0.339, 9.669], ["W", 1.951, 2.47, 10.279], ["W", 0.352, 4.624, 10.727], ["W", 1.944, 6.846, 11.148], ["W", 0.475, 9.028, 11.778], ["W", 0.326, 1.957, 12.617], ["W", 1.889, 4.209, 12.921], ["Si", 0.303, 6.204, 12.934], ["W", 0.098, 9.222, 14.239], ["W", 1.824, 6.972, 14.677], ["W", 0.248, 4.681, 15.142], ["W", 1.808, 2.546, 15.608], ["W", 0.191, 0.426, 16.297], ["W", 0.218, 7.438, 16.822], ["W", 1.81, 5.272, 17.317], ["W", 0.224, 3.113, 17.844], ["W", 1.801, 0.938, 18.421], ["W", -1.367, 8.0, 18.976], ["W", 0.219, 5.818, 19.498], ["W", 1.801, 3.651, 20.023], ["W", 0.214, 1.487, 20.592], ["W", 0.216, 8.544, 21.132], ["W", 1.801, 6.368, 21.676], ["W", 0.217, 4.198, 22.215], ["W", 1.8, 2.026, 22.756], ["W", -1.37, 9.092, 23.311]], "upper_crystal": {"fills_the_heights_above_A": 23.575, "vectors_A": [[-3.169, 0.0, 0.0], [-1.5845, -9.2391, 0.0], [-1.5845, -2.1739, 0.5435]], "atoms_A": [["W", 3.383, 1.482, 20.585]]}}, "run_times": ["r²SCAN relaxation between two leads, in our DFT code (62 atoms): 14 s on one H200.", "r²SCAN relaxation of a bicrystal and its third vector, in our DFT code, 2 runs (144 to 145 atoms): 82 to 537 s each on 32 vCPUs (AMD EPYC).", "r²SCAN relaxation between two leads, in our DFT code (187 atoms): 352 s on 32 vCPUs (AMD EPYC).", "r²SCAN transmission in our DFT code, 2 runs (93 to 277 atoms): 151 to 457 s each on one H100.", "PBEsol transmission in our DFT code, 3 runs (92 to 277 atoms): 126 to 456 s each on one H100.", "LAK transmission in our DFT code, 3 runs (92 to 277 atoms): 182 to 688 s each on one H100.", "PBEsol+SOC transmission in our DFT code, 3 runs (92 to 277 atoms): 597 to 2,828 s each on one H100.", "r²SCAN transmission in our DFT code (92 atoms): 1,755 s on 32 vCPUs (AMD EPYC 9755).", "r²SCAN relaxation of a bicrystal and its third vector, in our DFT code, 2 runs (48 to 49 atoms): 45 to 144 s each on 16 vCPUs (AMD EPYC, AMD EPYC 9755).", "r²SCAN relaxation between two leads, in our DFT code (63 atoms): 18 s on one H100."]}